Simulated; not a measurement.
{"material": "amorphous Ge₃₆As₂₀Se₂₅Te₁₉", "nominal_atomic_percent": {"As": 20.0, "Ge": 36.0, "Se": 25.0, "Te": 19.0}, "how_its_cells_were_made": "A learned potential (a NEP) cooled 6 melts of about 100 atoms (starting temperature 1200 K) at 0.7 K/ps, under 0.3 GPa, and another, PET-MAD, annealed them. VASP, in r²SCAN+rVV10 without spin, then relaxed each glass's atoms and volume at 0 K. The melts were cooled under a load, which was chosen to bring six trial glasses near their measured densities. So fast a quench leaves more disorder than a real glass has, and the composition may really crystallise or unmix.", "cells": 6, "density": {"method": "The volume that VASP's r²SCAN+rVV10 gave after the learned potential's quench.", "known_error": "It was about 4% under the measured density in 32 chalcogenide glasses and films.", "g_per_cm3": 4.89}, "thermal_conductivity": {"method": "Calculated by the harmonic theory of Allen and Feldman, in r²SCAN+rVV10 without spin, by our plane-wave PAW DFT code. That relaxed each cell's atoms again at its volume, to 0.003 eV/Å, and found its force constants by perturbation theory, at 300 eV and Γ. They were interpolated to 4×4×4 wavevectors, with the long-ranged forces of the Born charges. A mode's diffusivity sums its couplings to the others by the heat flux, and we gave that sum's delta function a Gaussian's standard deviation of 0.39 to 0.41 meV, which is four spacings of the lower half of the modes. The modes have Bose–Einstein statistics, and the structure is frozen at every temperature. Anharmonicity, the long free paths of sound waves, any electrons' heat and a film's interfaces are left out.", "known_error": "It usually reads low, and it failed its check on changes. For about 35 chalcogenide glasses and films at room temperature, it gave a median of about 0.75 of the measured value, and 0.6 to 1.15 for eight in ten. Most bulk selenides read about 0.7, as did Ge₂Sb₂Te₅, the best-measured film, while one laboratory's films and two Te-rich glasses mostly read high. It followed the changes among bulk Ge–Ga–Se glasses, but among like tellurides it did worse than assuming none. Other temperatures are unchecked, and many such glasses soften or crystallise below 600 K.", "numerical_tests": "In tests on about ten chalcogenide cells, another k-point moved the value at 300 K by up to 4%, and the recommended 500 eV by about 1% at most. Leaving out the Born charges' forces lowered it by 2 to 6%. VASP's force constants, with our own sum, gave 7% more in one cell. Twice the atoms moved GeSe₂'s by −1 ± 3%.", "at_300_k_w_per_m_k": 0.158, "its_standard_error_over_the_cells": 0.004, "by_cell_at_300_k_w_per_m_k": {"1": 0.169, "2": 0.146, "3": 0.164, "4": 0.168, "5": 0.151, "6": 0.151}, "thermal_diffusivity_at_300_k_mm2_per_s": 0.116, "by_temperature_w_per_m_k": {"100 K": 0.143, "150 K": 0.152, "200 K": 0.155, "250 K": 0.157, "300 K": 0.158, "400 K": 0.159, "500 K": 0.16, "600 K": 0.16}}, "minimum_thermal_conductivity": {"method": "Cahill and Pohl's formula, for comparison, with the speeds of sound from Voigt's averages of VASP's r²SCAN+rVV10 elastic constants. For those a learned potential proposed how the ions follow a strain.", "known_error": "It reads high. For about 35 chalcogenides, the value at 300 K was a median 1.3 times the measured one, and 1.1 to 2.1 for eight in ten. Such cells' Young's moduli average about 14% under the measured ones, so the speeds are probably a little low.", "longitudinal_and_transverse_speeds_km_per_s": [2.64, 1.47], "at_300_k_w_per_m_k": 0.32, "at_high_temperature_w_per_m_k": 0.33}, "thermodynamics": {"method": "Our harmonic sums over the same r²SCAN+rVV10 modes of our DFT code, at constant volume.", "known_error": "They weren't checked against measurements. They leave out anharmonicity, expansion, the glass transition and the configurational entropy.", "heat_capacity_j_per_g_k": {"100 K": 0.206, "150 K": 0.245, "200 K": 0.264, "250 K": 0.273, "300 K": 0.279, "400 K": 0.285, "500 K": 0.288, "600 K": 0.289}, "vibrational_entropy_at_300_k_j_per_k_and_mole_of_atoms": 40.8, "zero_point_energy_mev_per_atom": 26.1}, "vibrations": {"method": "Our sums over the same harmonic r²SCAN+rVV10 modes and Allen–Feldman diffusivities of our DFT code, with the cells pooled. A participation ratio is 1 where all atoms share a mode's energy equally.", "known_error": "They weren't checked against measurements. In four cells of various glasses, VASP's wavenumbers agreed within about 5 cm⁻¹ (root mean square). So small a cell describes the lowest band poorly, and overstates a localised mode's participation ratio.", "columns": ["per cent of the modes", "their mean diffusivity in mm²/s", "per cent of the conductivity at 300 K", "their mean participation ratio at Γ", "per cent of the infrared intensity at Γ, by the Born charges of every cell"], "by_wavenumber_per_cm": {"0 to 20": [1.4, 0.678, 8.5, 0.26, 0.1], "20 to 40": [7.6, 0.32, 22.1, 0.38, 1.8], "40 to 60": [10.8, 0.224, 21.9, 0.43, 3.1], "60 to 80": [12.0, 0.172, 18.6, 0.44, 4.4], "80 to 100": [10.4, 0.127, 11.8, 0.45, 5.6], "100 to 120": [7.3, 0.089, 5.8, 0.38, 5.2], "120 to 140": [4.7, 0.052, 2.1, 0.25, 5.7], "140 to 160": [4.6, 0.032, 1.3, 0.18, 6.1], "160 to 180": [5.2, 0.028, 1.2, 0.15, 8.9], "180 to 200": [5.9, 0.027, 1.4, 0.15, 9.0], "200 to 220": [6.9, 0.027, 1.5, 0.15, 11.5], "220 to 240": [7.3, 0.027, 1.6, 0.16, 13.6], "240 to 260": [6.7, 0.024, 1.3, 0.14, 11.0], "260 to 280": [5.4, 0.017, 0.7, 0.11, 7.4], "280 to 300": [3.3, 0.011, 0.3, 0.07, 5.7], "300 to 320": [0.4, 0.008, 0.0, 0.04, 0.9]}}, "dielectric_response": {"method": "Perturbation theory in r²SCAN+rVV10 by our DFT code, on one shifted k-point, with the ions' part from the harmonic modes at Γ. One soft mode can dominate that part in a cell, so these are medians over every cell.", "known_error": "These weren't checked against measurements, and defect levels in a quenched cell's gap can inflate them. In 99 chalcogenide cells the electronic constant was a median 6% above that of a method in VASP, and the static one 9%. In every cell, the program warned that the k-points may be too few for this response.", "electronic_dielectric_constant": 12.7, "static_dielectric_constant": 18.9, "mean_born_charges_e": {"As": -0.12, "Ge": 1.97, "Se": -1.83, "Te": -1.2}}, "run_times": ["r²SCAN+rVV10 relaxation, perturbation theory with a field and Allen–Feldman sums in our DFT code, 6 runs (100 atoms): 1,040 to 1,349 s each on 16 vCPUs (AMD EPYC)."]}